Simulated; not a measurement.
{"formula": "FeTi6N4", "space_group": "Cmcm", "property": "orbital make-up of the electronic states", "method": {"name": "r²SCAN, with Löwdin's projections of the states", "program": "our DFT code", "known_error": "In our tests on 61 crystals, our DFT code and VASP agreed within 0.05 eV on a centre and 1 point on a share nine times in ten, but another choice of orbitals often changes a share by 10 to 60% of itself, and typically moves a centre by 0.1 eV, or by 0.3 for an early metal's d and 0.7 for a metal's p."}, "notes": ["Our DFT code projects the states on free atoms' orbitals, made orthogonal by Löwdin's method, and our own script averages over energy, so counts and shares are approximate.", "A shell's centre is the mean energy of the middle 80% of its filled states, over all its element's atoms, and its marks are the means around their 10% and 90% points. Its count includes its share of the bonds, so a formally empty shell has one too.", "What a shell has below the lowest energy that is counted, as in the 2s bands of N, O and F, is left out, so its count can be short.", "Energies are from the Fermi level, and states are counted down to −12 eV. A shell may have gaps between its marks, so its centre is a mean and needn't be a level. Weight in a distant band can pull a mark far out, and the centre too.", "Densities of states are of both spins, and are converged to about 5%, except beside narrow peaks and in dips. Those at the Fermi level are averaged over about 0.1 eV, so beside a steep edge they take in its tail.", "The rest of the states lies in shells that aren't named, such as most elements' outer s, or in no orbital, as between the atoms. Most metals' empty p shells aren't projected on, so their neighbours' counts and shares take in part of that weight."], "values": {"filled_shells": {"Fe 3d": {"electrons_per_atom": 6.9, "centre_eV": -1.9, "lower_mark_eV": -2.7, "upper_mark_eV": -0.9}, "Ti 3d": {"electrons_per_atom": 2.6, "centre_eV": -3.01, "lower_mark_eV": -6.1, "upper_mark_eV": -0.5}, "N 2p": {"electrons_per_atom": 4.2, "centre_eV": -5.43, "lower_mark_eV": -6.9, "upper_mark_eV": -3.8}}, "states_at_the_fermi_level_per_eV_per_atom": 0.44, "mean_states_per_eV_per_atom_in_ranges_from_the_fermi_level": {"−1.5 to 0 eV": 0.51, "−0.3 to 0 eV": 0.43, "0 to 0.3 eV": 0.5, "0 to 1.5 eV": 0.68}, "shares_at_the_fermi_level_percent": {"Ti 3d": 72, "Fe 3d": 15, "N 2p": 8, "the rest": 5}, "states_at_the_fermi_level_per_eV_per_atom_of_its_element": {"Fe 3d": 0.73, "Ti 3d": 0.57, "N 2p": 0.092}}, "structure": {"cell": {"a": 2.988, "b": 10.12, "c": 15.78}, "sites": [["Fe", "4c", 0, 0.1636, 0.25], ["Ti", "4a", 0, 0, 0], ["Ti", "4c", 0, 0.8442, 0.25], ["Ti", "8f", 0, 0.2758, 0.0814], ["Ti", "8f", 0, 0.4564, 0.6541], ["N", "8f", 0, 0.0924, 0.621], ["N", "8f", 0, 0.3618, 0.5395]], "relaxed_in": "r²SCAN", "starting_structure": "a calculated one from the Alexandria database"}, "ground_state": {"method": "r²SCAN", "program": "our DFT code", "energy_above_hull_meV_per_atom": 43, "magnetic_order": "none"}, "notes_on_the_results": {"notes": ["Within 1.5 eV of the Fermi level the density of states, per eV and atom and averaged over about 0.1 eV, is highest (1.03) at +1.30 eV. Within 1.5 eV of the Fermi level it is lowest (0.29) at −0.55 eV."]}, "run_times": {"this_property": ["Our DFT code, r²SCAN single point with density of states (22 atoms, 432 k-points, 2,645-point k-mesh for the density of states): 86 s on 16 vCPUs (AMD EPYC)."]}}